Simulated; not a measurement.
{"formula": "ZnSnO3", "space_group": "R-3", "property": "point defect", "of": {"defect": "interstitial H"}, "method": {"name": "r²SCAN supercell at one k-point, searched from several starting structures in PBEsol, corrected for its size, and set against HSE06's band edges", "program": "VASP 6.6.1, with our DFT code for the band edges and the permittivity, and pydefect 0.10.1 for the correction", "known_error": "Hydrogen's levels were 0.07 eV from measured ones on average in eight semiconductors, though in wide gaps it came out deep where a shallow state is also seen; formation energies were 0.5 eV off for Schottky and Frenkel pairs, nearly all in halides, and a like calculation of neutral oxygen vacancies was 0.8 eV off."}, "notes": ["Charges from +1 to −1 were calculated, in a supercell of 80 atoms whose images lie 10.6 Å apart. There, at one mean-value k-point, away from Γ, VASP relaxed ten defect structures with PBEsol, and then, with r²SCAN, the best at each charge that the defect held. A relaxation stops, often at its first step in the second functional, once it is predicted to gain under 4 meV more in the first or 8 meV in the second, and that gain is counted. One that runs out of steps may have up to 50 meV left. The size correction (after Kumagai and Oba) uses a static permittivity of 11.8 to 17.7 by axis.", "Only its likeliest places were calculated, so a lower one may have been missed. Only the nearest neighbours are listed, so longer bonds may be left out. HSE06 often makes so wide a gap too narrow, by a few tenths of an eV or, in the widest, by over 2 eV, so levels may lie further from one edge or both than is given, and one just inside the true gap may be missed. The edges' error also passes into the formation energies of charged states, and of those with a shallow or localised carrier.", "The remaining notes are on the crystal's structure and ground state.", "A real form can lie above another if it is made at high pressure or temperature. DFT can also misrank two forms, as r²SCAN puts rutile above anatase, and hcp Co above bcc.", "The gap of an oxide of Zn, Cd, In or tetravalent Sn in r²SCAN is often half the real one."], "caution": "Some of these results are doubtful; see the notes after them.", "structure": {"cell": {"a": 5.3, "c": 14.058}, "sites": [["Zn", "6c", 0, 0, 0.1351], ["Sn", "6c", 0, 0, 0.3503], ["O", "18f", 0.0074, 0.3061, 0.2519]], "relaxed_in": "r²SCAN", "starting_structure": "a calculated one from the Materials Project"}, "values": {"host_band_gap_eV": 3.35, "stable_charges": [1, 0], "transition_levels": [{"charges": "+1/0", "above_valence_band_eV": 3.34, "below_conduction_band_eV": 0.02, "kind": "shallow donor"}], "formation_energy_with_fermi_level_at_valence_band_top_eV": {"+1": -2.02, "0": 1.31}, "formation_energy_with_fermi_level_in_mid_gap_eV": -0.35, "growth_for_these_energies": {"favours_the_defect": "most", "chemical_potentials_from_elements_at_0_K_eV": {"H": -0.71}, "in_equilibrium_with": ["H₂ gas at 1000 K and 1 bar"]}}, "ground_state": {"method": "r²SCAN", "program": "our DFT code", "energy_above_hull_meV_per_atom": 55, "magnetic_order": "none"}, "notes_on_the_results": {"notes": ["Aligned by the mean electrostatic potential, HSE06's valence-band top lies 0.91 eV below r²SCAN's, and its conduction-band bottom 0.24 eV above r²SCAN's, whose gap is 2.21 eV with the supercell's settings. These values leave out spin–orbit coupling, which hardly changes the ground state's gap. Unless it is said below, a deep level stays put while those edges move, so its depth changes by that edge's shift.", "The level (+1/0) is shallow: no deeper state of its electron was found by a search that began in PBEsol, and a hydrogen-like model with a calculated band mass of 0.23 free-electron masses binds it by roughly 0.017 eV.", "At a charge of +1, it has 1 O at 1.00 Å.", "With the Fermi level at the valence-band top, the formation energy is 6.30 eV at a charge of −1. By these runs that charge is never stable, and in a larger cell the defect may not keep it.", "H₂ is taken as no richer than at 1000 K and 1 bar, and all else is at 0 K. Steam and hydrogen's other gaseous compounds are counted only as solids at 0 K, so in a crystal that hydrogen reduces easily the true formation energy is higher. With the Fermi level less than 2.02 eV above the valence-band top its energy is below zero, so it would form until it had pushed the Fermi level back.", "The remaining notes are on the crystal's structure and ground state.", "Another structure of this formula, one from the Materials Project in space group R3c, lies 23 meV per atom below the crystal."]}, "run_times": {"this_property": ["Our DFT code, r²SCAN single point (10 atoms, 98 k-points): 5 s on 4 vCPUs (AMD EPYC).", "Our DFT code, HSE06 single point with band energies (10 atoms, 98 k-points, bands at 1 k-point): 27 s on 16 vCPUs (AMD EPYC).", "Our DFT code, r²SCAN single point with band energies (10 atoms, 196 k-points, bands at 4 k-points): 8 s on 4 vCPUs (AMD EPYC).", "Our DFT code, r²SCAN DFPT Γ-point phonons, permittivity and Born charges with their ground state (10 atoms, 5×5×5 k-mesh, further k-points of its own for the field's response): 19 s on 16 vCPUs (AMD EPYC).", "pydefect, finite-size charge corrections, 10 runs: 2 to 3 s each on 4 vCPUs, summing to 21 s.", "Its runs, timed or not, include those on the perfect crystal, and any on an element, but not those behind its hull of competing phases."]}}